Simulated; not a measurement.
{"formula": "C7H9N3O4", "space_group": "P-1", "property": "Bader charges", "method": {"name": "r²SCAN+rVV10, with Bader's analysis of the density", "program": "our DFT code", "known_error": "In our tests on over 100 crystals, our DFT code's and VASP's mean charges of an element differed by 0.01 e in the median, and by about 0.3 e at most, in perchlorates, where our DFT code's match a calculation with all the electrons."}, "notes": ["Sites are numbered by element in the order of the structure's list, and are given only where an element's atoms differ by 0.05 e or more.", "A Bader charge is not an oxidation state: in a salt it's usually smaller, and in an alloy it also counts how the atoms share the space.", "Our own script averages the atoms' charges, and gives any maximum of the density on a bond between two like atoms of a non-metal or metalloid to those atoms.", "The remaining notes are on the crystal's structure and ground state.", "In a crystal of molecules, the gap in r²SCAN+rVV10 was typically 35 to 45% narrower than by G₀W₀ in our tests."], "structure": {"cell": {"a": 3.55, "b": 10.038, "c": 11.602, "alpha": 98.87, "beta": 93.16, "gamma": 98.3}, "sites": [["C", "2i", 0.0061, 0.236, 0.4605], ["C", "2i", 0.089, 0.9269, 0.716], ["C", "2i", 0.1118, 0.1697, 0.2249], ["C", "2i", 0.1395, 0.8948, 0.5991], ["C", "2i", 0.1969, 0.3345, 0.4024], ["C", "2i", 0.2504, 0.3019, 0.2856], ["C", "2i", 0.3399, 0.6893, 0.0636], ["H", "2i", 0.2064, 0.0266, 0.7645], ["H", "2i", 0.1847, 0.8253, 0.1953], ["H", "2i", 0.1622, 0.5987, 0.2024], ["H", "2i", 0.2913, 0.9698, 0.5541], ["H", "2i", 0.3235, 0.2095, 0.0812], ["H", "2i", 0.2972, 0.4363, 0.4489], ["H", "2i", 0.241, 0.8848, 0.063], ["H", "2i", 0.3577, 0.4958, 0.0917], ["H", "2i", 0.4066, 0.3766, 0.241], ["O", "2i", 0.0989, 0.3834, 0.636], ["O", "2i", 0.1658, 0.1313, 0.1132], ["O", "2i", 0.2413, 0.8158, 0.3703], ["O", "2i", 0.4589, 0.6707, 0.9627], ["N", "2i", 0.0473, 0.73, 0.4183], ["N", "2i", 0.2745, 0.8136, 0.1137], ["N", "2i", 0.2842, 0.5874, 0.1254]], "relaxed_in": "r²SCAN+rVV10", "starting_structure": "a measured one from the Crystallography Open Database"}, "values": {"mean_charges_e": {"C": 0.42, "H": 0.33, "O": -0.9, "N": -0.78}, "charges_of_unlike_sites_e": {"C1": 0.28, "C2": 0.0, "C3": 0.63, "C4": 0.01, "C5": 0.01, "C6": 0.01, "C7": 2.04, "H1": 0.08, "H2": 0.47, "H3": 0.48, "H4": 0.11, "H5": 0.66, "H6": 0.1, "H7": 0.47, "H8": 0.5, "H9": 0.09, "O1": -0.52, "O2": -1.23, "O3": -0.54, "O4": -1.28, "N1": 0.28, "N2": -1.3, "N3": -1.33}, "mean_basin_volumes_Å3": {"C": 8.8, "H": 4.0, "O": 16.1, "N": 13.2}}, "ground_state": {"method": "r²SCAN+rVV10", "program": "our DFT code", "energy_above_hull_meV_per_atom": 275, "magnetic_order": "none"}, "notes_on_the_results": {"notes": ["The remaining notes are on the crystal's structure and ground state.", "Its volume ends 9% smaller than in the measured structure from which it began. The calculation leaves out thermal and zero-point expansion."]}, "run_times": {"this_property": ["Our DFT code, r²SCAN+rVV10 single point with Bader charges (46 atoms, 126 k-points): 40 s on 16 vCPUs (AMD EPYC)."]}}